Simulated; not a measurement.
{"molecule": "Pt(CO)2(CNMe)", "what": "The cross section and rate for the ionisation of dicarbonyl(methyl isocyanide)platinum by electrons, with its polarisability, in the gas", "formula": "C4H3NO2Pt", "ligands": {"CO": "carbonyl", "CNMe": "methyl isocyanide"}, "about": "Each species is calculated as one molecule in vacuum, in its lowest form found. Molecules are chosen to fill series, and some have never been made.", "series": ["The ions of M(CO)2(CNMe), in the gas", "The ions of Pt(CO)2L (L neutral), in the gas"], "method": {"structure": "The lowest form found of the neutral, a singlet, from starts that the learned potential OrbMol-v2 proposed. It was relaxed in ωB97X-D3(BJ), in PySCF.", "cross_section": "The binary-encounter-Bethe (BEB) model of Kim and Rudd (Phys. Rev. A 50, 3954), a formula with no fitted constant, on the binding and kinetic energies of Hartree–Fock orbitals from PySCF 2.15.1. Those are in def2-TZVP. The level with the largest share (100%) of the orbital that ωB97X-D3(BJ)'s ion lacks is moved to ωB97M-V's vertical ionisation energy, as is any that lies above that, and the others keep Hartree–Fock's energies, which are often too deep. The rates depend strongly on those levels, so they're rougher than the peak. It's the total over all the ions that a collision gives, but leaves out excitation followed by autoionisation. Orbitals of like energies are listed together. Atoms beyond Ne have that basis uncontracted, and SBKJC core potentials, after Huo and Kim (Chem. Phys. Lett. 319, 576). Ionisation from those cores is left out.", "on_G₀W₀'s_levels": "The same sum, on ωB97X-D3(BJ)'s orbitals in that basis, with their binding energies from PySCF's G₀W₀ (density-fitted, by analytic continuation), and with no level moved. Each estimates a band of the photoelectron spectrum, without spin–orbit coupling, though beyond about 20 eV a real band often breaks up into satellites. Levels that DFT puts deeper than 40 eV only keep DFT's energies, and are marked so. A level's make-up is Löwdin's, in the free atoms' orbitals.", "dipole_and_polarisability": "ωB97M-V without its VV10 term, in PySCF, with all electrons in x2c-TZVPPall and diffuse functions. The polarisability is the electronic part alone, from the dipole in small static fields."}, "checks_against_measurements": ["On 1 measured peak cross section of a transition metal's compound, BEB on Hartree–Fock's levels is off by 0.30 Å² (2.0%), but that is too few to judge. BEB on G₀W₀'s levels is off by 9.7%.", "The rates, and the cross sections away from the peak, aren't checked.", "On 23 measured first photoelectron bands of transition metals' compounds (mostly closed shells), G₀W₀ is off by a mean of 0.25 eV (2.6%) and at most 0.7 eV, which passes the limit of 5% that was set beforehand. Their deeper levels aren't checked.", "On 16 measured polarisabilities (of hydrides, halides, three metallocenes and OsO4), ωB97M-V is off by a mean of 0.31 Å³ (3.6%), which passes the limit of 6% that was set beforehand, as do its trends. It had no case like this one, so this counts as unchecked."], "vertical_ionisation_energy_eV": {"ωB97M-V": 8.18, "PBE0-D3(BJ)": 8.27, "r²SCAN-D4": 8.29, "B2GP-PLYP-D3(BJ)": 8.41, "CCSD(T)": 8.24}, "Hartree–Fock_orbitals_[binding_eV,kinetic_eV,electrons]": [[9.1, 51.9, 4, "moved to the ionisation energy"], [10.2, 54.4, 2], [11.0, 60.5, 2], [11.3, 60.9, 2], [14.0, 38.0, 4], [16.8, 52.1, 8], [17.6, 49.6, 4], [18.1, 29.7, 4], [18.7, 50.6, 2], [20.8, 44.1, 2], [21.6, 65.4, 4], [28.6, 43.8, 2], [35.5, 58.6, 2], [40.5, 77.7, 4], [70.3, 63.7, 6], [120.2, 48.9, 2], [308.8, 436.1, 8], [425.2, 601.7, 2], [561.5, 794.4, 4]], "BEB_cross_section_Å²": {"10 eV": 0.565, "12 eV": 1.45, "15 eV": 2.99, "20 eV": 5.95, "30 eV": 11.3, "50 eV": 16.1, "70 eV": 17.4, "100 eV": 17.4, "200 eV": 14.5, "500 eV": 8.81, "1000 eV": 5.43}, "its_peak": {"eV": 84, "Å²": 17.6}, "BEB_rate_coefficient_for_Maxwellian_electrons_m³_per_s": {"kT = 2 eV": {"value": 7.4e-16, "with_the_methods'_highest_and_lowest_ionisation_energies": [6.6e-16, 7.4e-16]}, "kT = 3 eV": {"value": 4.5e-15, "with_the_methods'_highest_and_lowest_ionisation_energies": [4.2e-15, 4.5e-15]}, "kT = 5 eV": {"value": 2.5e-14, "with_the_methods'_highest_and_lowest_ionisation_energies": [2.4e-14, 2.5e-14]}, "kT = 10 eV": {"value": 1.2e-13, "with_the_methods'_highest_and_lowest_ionisation_energies": [1.2e-13, 1.2e-13]}}, "on_G₀W₀'s_levels": {"G₀W₀_levels_[binding_eV,kinetic_eV,electrons,make-up]": [[8.3, 53.2, 4, "48% Pt 5d"], [8.8, 53.8, 2, "80% Pt 5d"], [9.3, 60.4, 2, "85% Pt 5d"], [9.7, 61.1, 2, "86% Pt 5d"], [13.2, 38.8, 4, "44% C 2p, 36% N 2p"], [15.0, 53.4, 4, "50% O 2p, 30% C 2p"], [15.4, 49.3, 2, "32% C 2p, 27% O 2p"], [15.4, 53.4, 6, "54% O 2p, 28% C 2p"], [16.3, 55.0, 2, "39% O 2p, 23% C 2p"], [16.9, 30.1, 4, "50% C 2p, 22% N 2p"], [18.5, 67.9, 2, "46% O 2p, 24% C 2s"], [18.8, 53.1, 2, "27% C 2s, 20% O 2p"], [18.9, 49.0, 2, "27% C 2p"], [25.4, 45.7, 2, "40% C 2s, 37% N 2p"], [30.3, 59.2, 2, "50% N 2s, 25% C 2s"], [34.3, 78.8, 4, "57% O 2s"], [63.0, 64.4, 6, "99% Pt 5p", "DFT's"], [108.8, 50.2, 2, "96% Pt 5s", "DFT's"], [282.4, 435.5, 8, "99% C 1s", "DFT's"], [393.9, 601.1, 2, "99% N 1s", "DFT's"], [524.8, 793.7, 4, "100% O 1s", "DFT's"]], "BEB_cross_section_Å²": {"10 eV": 0.763, "12 eV": 2.01, "15 eV": 3.84, "20 eV": 7.81, "30 eV": 13.8, "50 eV": 19.0, "70 eV": 20.3, "100 eV": 20.1, "200 eV": 16.4, "500 eV": 9.93, "1000 eV": 6.09}, "its_peak": {"eV": 80, "Å²": 20.4}, "BEB_rate_coefficient_for_Maxwellian_electrons_m³_per_s": {"kT = 2 eV": 9.7e-16, "kT = 3 eV": 6e-15, "kT = 5 eV": 3.2e-14, "kT = 10 eV": 1.5e-13}, "agreement": "Its first level, at 8.24 eV, is 1% below ωB97M-V's vertical ionisation energy without its spin–orbit shift. Its peak is 16% above that on Hartree–Fock's levels, and its rate at kT = 3 eV is 31% above theirs."}, "in_ωB97M-V": {"dipole_moment_D": 6.14, "mean_polarisability_Å³": 15.5}, "atoms_in_ωB97X-D3(BJ)_Å": "Pt 0.000 0.000 0.000; C -1.006 -0.413 -1.588; O -1.629 -0.665 -2.508; C -0.751 -0.111 1.768; O -1.226 -0.187 2.801; C 1.915 0.572 -0.200; N 3.021 0.900 -0.316; C 4.379 1.296 -0.466; H 4.473 2.355 -0.222; H 4.698 1.129 -1.495; H 5.003 0.713 0.211", "run_times": ["ωB97X-D3(BJ) relaxations of a neutral species, with its vibrations, and its single points in four functionals and with spin–orbit coupling, and its ions at that structure, its Hartree–Fock orbitals and its dipole in small fields, in PySCF (11 atoms): 1,346 s on 8 vCPUs (Intel Xeon).", "ωB97X-D3(BJ) single points of a neutral and its cation, with the neutral's Hartree–Fock orbitals and G0W0 levels, in PySCF (11 atoms): 99 s on 8 vCPUs (Intel Xeon)."]}